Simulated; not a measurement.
{"series": "Wet etching of SiH₂–Ge on an edge of a ten-atom cage cut from silicon and capped with H, as on a (100) face, with Si elsewhere, with 3 further water molecules", "what_changes": "the etchant", "about": "These values are gathered from the members' own records, and the series may have further members that aren't given here. A pair of members is compared in the methods that have both. The methods disagree on it if two put it in opposite orders, each by more than any stated margin, and it's otherwise too close to tell if one is within that margin. Signs are counted likewise. A percentage is null where the mean size is within the margin. Agreement between methods doesn't show that they're right.", "quantities": [{"quantity": "the free-energy barrier at 25 °C, in kJ/mol, as the largest rise from the separate reactants, their complex or an intermediate", "methods_and_checks": ["Each cluster is a free molecule, whose name gives the bond that breaks after a dash, or as atoms 1 and 2 of its SMILES, and one step's rate isn't a film's etch rate. The functionals' values are def2-TZVPD single points by PySCF 2.15.1, in SMD water unless another continuum is named, on B3LYP-D4's structures, which a learned potential proposed, and with B3LYP-D4's vibrations. Any CCSD(T) is Psi4 1.11's DLPNO, with MP2's correction to the basis limit and ωB97M-V's solvation. The separate reactants are the cluster alone, and the etchant with its waters, each at 1 mol/L but for water, which is pure. Every method's barrier is along the path whose top is the lowest found by ωB97M-V, though it may start from a minimum beside that path, and every method's highest free energy is on that same path, which needn't be the lowest by the other methods. These calculations missed their check against measurements. ωB97M-V's barriers are 13 kJ/mol (17%) off on average for molecules in water, and order 49 of 53 clearly different pairs rightly, but its differences are about as far off as the measured ones are large. Against films' etch rates it's 27 kJ/mol (30%) off for Si, Ge and their compounds, and 44 (54%) too low for metals' oxides. It orders only 24 of 35 clear pairs of films rightly, and wrongly makes nitride faster than silica in dilute HF, and Ge slower than Si in H₂O₂.", {"for": ["OH⁻"], "about": "Water's own path also runs in such a bath, so a barrier above water's doesn't mean that this etchant slows the step."}, {"for": ["H₂O₂, as an oxidant", "HO₂⁻, as an oxidant", "peracetic acid, as an oxidant"], "about": "In our oxidations by peroxides, ωB97M-V is on average 14 kJ/mol (about 12% of the barrier) above CCSD(T) at 100 highest saddles whose O–O is over 1.7 Å, by up to 49, but on average level with it at 292 shorter ones. So a barrier with a long O–O is probably too high, and its choice between two mechanisms with unlike O–O lengths is unreliable."}, {"for": ["H₂O₂, as an oxidant", "HO₂⁻, as an oxidant", "peracetic acid, as an oxidant"], "about": "The products' complex is the lowest oxidised form that was found, which may lie further steps beyond the last saddle."}], "members": [{"member": "water", "note": "Direct. Its record lists a doubt.", "ωB97M-V": 97.5, "PBE0-D3(BJ)": 94.4, "r²SCAN-D4": 91.1, "LC-ωPBE-D3(BJ)": 111.5, "ωB97M-V in C-PCM": 111.5}, {"member": "OH⁻", "note": "Direct.", "ωB97M-V": 52.2, "PBE0-D3(BJ)": 52.0, "r²SCAN-D4": 47.9, "LC-ωPBE-D3(BJ)": 59.3, "ωB97M-V in C-PCM": 49.2}, {"member": "HF", "note": "Associative. Its record lists a doubt.", "ωB97M-V": 94.6, "PBE0-D3(BJ)": 102.6, "r²SCAN-D4": 95.4, "LC-ωPBE-D3(BJ)": 121.9, "ωB97M-V in C-PCM": 112.1}, {"member": "F⁻", "note": "Associative.", "ωB97M-V": 85.3, "PBE0-D3(BJ)": 93.9, "r²SCAN-D4": 77.6, "LC-ωPBE-D3(BJ)": 107.7, "ωB97M-V in C-PCM": 77.5}, {"member": "HF₂⁻", "note": "Associative. Its record lists a doubt.", "ωB97M-V": 79.8, "PBE0-D3(BJ)": 88.8, "r²SCAN-D4": 80.9, "LC-ωPBE-D3(BJ)": 111.5, "ωB97M-V in C-PCM": 75.2}, {"member": "H₂O₂, as an oxidant", "note": "Oxidation in several steps.", "ωB97M-V": 116.5, "PBE0-D3(BJ)": 103.0, "r²SCAN-D4": 84.0, "LC-ωPBE-D3(BJ)": 130.1, "ωB97M-V in C-PCM": 126.3}, {"member": "HO₂⁻, as an oxidant", "note": "Oxidation in several steps.", "ωB97M-V": 59.2, "PBE0-D3(BJ)": 59.8, "r²SCAN-D4": 48.7, "LC-ωPBE-D3(BJ)": 97.8, "ωB97M-V in C-PCM": 53.1}, {"member": "peracetic acid, as an oxidant", "note": "Oxidation in one step. Its record lists a doubt.", "ωB97M-V": 116.5, "PBE0-D3(BJ)": 102.0, "r²SCAN-D4": 73.9, "LC-ωPBE-D3(BJ)": 137.6, "ωB97M-V in C-PCM": 134.2}], "agreement": {"margin": 4.0, "all methods": {"on_each_member's_sign": {"agree": 8, "disagree": 0}, "on_each_pair's_order": {"agree": 15, "disagree": 6, "too_close_to_tell": 7}}, "PBE0-D3(BJ) against ωB97M-V": {"on_each_member's_sign": {"agree": 8, "disagree": 0}, "on_each_pair's_order": {"agree": 23, "disagree": 0, "too_close_to_tell": 5}, "mean_difference": -0.637, "mean_absolute_difference_as_percent_of_the_mean_size": 8.2, "mean_absolute_difference_in_changes_between_members_as_percent_of_their_mean_size": 38.7}, "r²SCAN-D4 against ωB97M-V": {"on_each_member's_sign": {"agree": 8, "disagree": 0}, "on_each_pair's_order": {"agree": 17, "disagree": 5, "too_close_to_tell": 6}, "mean_difference": -12.8, "mean_absolute_difference_as_percent_of_the_mean_size": 15.1, "mean_absolute_difference_in_changes_between_members_as_percent_of_their_mean_size": 61.6}, "LC-ωPBE-D3(BJ) against ωB97M-V": {"on_each_member's_sign": {"agree": 8, "disagree": 0}, "on_each_pair's_order": {"agree": 23, "disagree": 0, "too_close_to_tell": 5}, "mean_difference": 22.0, "mean_absolute_difference_as_percent_of_the_mean_size": 25.1, "mean_absolute_difference_in_changes_between_members_as_percent_of_their_mean_size": 44.1}, "ωB97M-V in C-PCM against ωB97M-V": {"on_each_member's_sign": {"agree": 8, "disagree": 0}, "on_each_pair's_order": {"agree": 24, "disagree": 0, "too_close_to_tell": 4}, "mean_difference": 4.69, "mean_absolute_difference_as_percent_of_the_mean_size": 11.5, "mean_absolute_difference_in_changes_between_members_as_percent_of_their_mean_size": 45.7}}}, {"quantity": "the path's highest free energy above the separate reactants at 25 °C, in kJ/mol", "methods_and_checks": ["Each cluster is a free molecule, whose name gives the bond that breaks after a dash, or as atoms 1 and 2 of its SMILES, and one step's rate isn't a film's etch rate. The functionals' values are def2-TZVPD single points by PySCF 2.15.1, in SMD water unless another continuum is named, on B3LYP-D4's structures, which a learned potential proposed, and with B3LYP-D4's vibrations. Any CCSD(T) is Psi4 1.11's DLPNO, with MP2's correction to the basis limit and ωB97M-V's solvation. The separate reactants are the cluster alone, and the etchant with its waters, each at 1 mol/L but for water, which is pure. Every method's barrier is along the path whose top is the lowest found by ωB97M-V, though it may start from a minimum beside that path, and every method's highest free energy is on that same path, which needn't be the lowest by the other methods. These calculations missed their check against measurements. ωB97M-V's barriers are 13 kJ/mol (17%) off on average for molecules in water, and order 49 of 53 clearly different pairs rightly, but its differences are about as far off as the measured ones are large. Against films' etch rates it's 27 kJ/mol (30%) off for Si, Ge and their compounds, and 44 (54%) too low for metals' oxides. It orders only 24 of 35 clear pairs of films rightly, and wrongly makes nitride faster than silica in dilute HF, and Ge slower than Si in H₂O₂.", {"for": ["OH⁻"], "about": "Water's own path also runs in such a bath, so a barrier above water's doesn't mean that this etchant slows the step."}, {"for": ["H₂O₂, as an oxidant", "HO₂⁻, as an oxidant", "peracetic acid, as an oxidant"], "about": "In our oxidations by peroxides, ωB97M-V is on average 14 kJ/mol (about 12% of the barrier) above CCSD(T) at 100 highest saddles whose O–O is over 1.7 Å, by up to 49, but on average level with it at 292 shorter ones. So a barrier with a long O–O is probably too high, and its choice between two mechanisms with unlike O–O lengths is unreliable."}, {"for": ["H₂O₂, as an oxidant", "HO₂⁻, as an oxidant", "peracetic acid, as an oxidant"], "about": "The products' complex is the lowest oxidised form that was found, which may lie further steps beyond the last saddle."}], "members": [{"member": "water", "ωB97M-V": 97.5, "PBE0-D3(BJ)": 94.4, "r²SCAN-D4": 91.1, "LC-ωPBE-D3(BJ)": 111.5, "ωB97M-V in C-PCM": 111.5}, {"member": "OH⁻", "ωB97M-V": 52.2, "PBE0-D3(BJ)": 52.0, "r²SCAN-D4": 47.9, "LC-ωPBE-D3(BJ)": 59.3, "ωB97M-V in C-PCM": 49.2}, {"member": "HF", "ωB97M-V": 94.6, "PBE0-D3(BJ)": 102.6, "r²SCAN-D4": 95.4, "LC-ωPBE-D3(BJ)": 121.9, "ωB97M-V in C-PCM": 112.1}, {"member": "F⁻", "ωB97M-V": 85.3, "PBE0-D3(BJ)": 93.9, "r²SCAN-D4": 77.6, "LC-ωPBE-D3(BJ)": 107.7, "ωB97M-V in C-PCM": 77.5}, {"member": "HF₂⁻", "ωB97M-V": 79.8, "PBE0-D3(BJ)": 88.8, "r²SCAN-D4": 80.9, "LC-ωPBE-D3(BJ)": 111.5, "ωB97M-V in C-PCM": 75.2}, {"member": "H₂O₂, as an oxidant", "ωB97M-V": 116.5, "PBE0-D3(BJ)": 103.0, "r²SCAN-D4": 84.0, "LC-ωPBE-D3(BJ)": 130.1, "ωB97M-V in C-PCM": 126.3}, {"member": "HO₂⁻, as an oxidant", "ωB97M-V": 59.2, "PBE0-D3(BJ)": 59.8, "r²SCAN-D4": 48.7, "LC-ωPBE-D3(BJ)": 97.8, "ωB97M-V in C-PCM": 53.1}, {"member": "peracetic acid, as an oxidant", "ωB97M-V": 116.5, "PBE0-D3(BJ)": 102.0, "r²SCAN-D4": 73.9, "LC-ωPBE-D3(BJ)": 137.6, "ωB97M-V in C-PCM": 134.2}], "agreement": {"margin": 4.0, "all methods": {"on_each_member's_sign": {"agree": 8, "disagree": 0}, "on_each_pair's_order": {"agree": 15, "disagree": 6, "too_close_to_tell": 7}}, "PBE0-D3(BJ) against ωB97M-V": {"on_each_member's_sign": {"agree": 8, "disagree": 0}, "on_each_pair's_order": {"agree": 23, "disagree": 0, "too_close_to_tell": 5}, "mean_difference": -0.637, "mean_absolute_difference_as_percent_of_the_mean_size": 8.2, "mean_absolute_difference_in_changes_between_members_as_percent_of_their_mean_size": 38.7}, "r²SCAN-D4 against ωB97M-V": {"on_each_member's_sign": {"agree": 8, "disagree": 0}, "on_each_pair's_order": {"agree": 17, "disagree": 5, "too_close_to_tell": 6}, "mean_difference": -12.8, "mean_absolute_difference_as_percent_of_the_mean_size": 15.1, "mean_absolute_difference_in_changes_between_members_as_percent_of_their_mean_size": 61.6}, "LC-ωPBE-D3(BJ) against ωB97M-V": {"on_each_member's_sign": {"agree": 8, "disagree": 0}, "on_each_pair's_order": {"agree": 23, "disagree": 0, "too_close_to_tell": 5}, "mean_difference": 22.0, "mean_absolute_difference_as_percent_of_the_mean_size": 25.1, "mean_absolute_difference_in_changes_between_members_as_percent_of_their_mean_size": 44.1}, "ωB97M-V in C-PCM against ωB97M-V": {"on_each_member's_sign": {"agree": 8, "disagree": 0}, "on_each_pair's_order": {"agree": 24, "disagree": 0, "too_close_to_tell": 4}, "mean_difference": 4.69, "mean_absolute_difference_as_percent_of_the_mean_size": 11.5, "mean_absolute_difference_in_changes_between_members_as_percent_of_their_mean_size": 45.7}}}, {"quantity": "the free energy of the whole reaction with the neutral reagent, between separate molecules with no explicit water at 25 °C, in kJ/mol", "methods_and_checks": ["Each cluster is a free molecule, whose name gives the bond that breaks after a dash, or as atoms 1 and 2 of its SMILES, and one step's rate isn't a film's etch rate. The functionals' values are def2-TZVPD single points by PySCF 2.15.1, in SMD water unless another continuum is named, on B3LYP-D4's structures, which a learned potential proposed, and with B3LYP-D4's vibrations. Any CCSD(T) is Psi4 1.11's DLPNO, with MP2's correction to the basis limit and ωB97M-V's solvation. The separate reactants are the cluster alone, and the etchant with its waters, each at 1 mol/L but for water, which is pure.", "Against eight measured equilibria, ωB97M-V's net reactions are 28 kJ/mol (109%) too favourable for the four in which HF replaces a borate's OH, and 6 (47%) off on average for the rest.", {"for": ["HF"], "about": "Against the NBS tables (Wagman et al., J. Phys. Chem. Ref. Data 11, Suppl. 2, 1982), ωB97M-V in SMD hydrates a lone HF 14 kJ/mol (43%) too weakly, and a water 4 kJ/mol (16%) too strongly, which by itself makes the side with HF too high."}], "members": [{"member": "water", "ωB97M-V": -14.4, "PBE0-D3(BJ)": 1.1, "r²SCAN-D4": -9.9, "LC-ωPBE-D3(BJ)": -4.4, "ωB97M-V in C-PCM": -13.9}, {"member": "HF", "ωB97M-V": -46.7, "PBE0-D3(BJ)": -28.5, "r²SCAN-D4": -42.2, "LC-ωPBE-D3(BJ)": -34.9, "ωB97M-V in C-PCM": -43.5}, {"member": "H₂O₂, as an oxidant", "ωB97M-V": -394.4, "PBE0-D3(BJ)": -373.7, "r²SCAN-D4": -386.4, "LC-ωPBE-D3(BJ)": -385.9, "ωB97M-V in C-PCM": -393.1}, {"member": "peracetic acid, as an oxidant", "ωB97M-V": -397.7, "PBE0-D3(BJ)": -374.7, "r²SCAN-D4": -380.3, "LC-ωPBE-D3(BJ)": -390.3, "ωB97M-V in C-PCM": -394.5}], "agreement": {"margin": 4.0, "all methods": {"on_each_member's_sign": {"agree": 3, "disagree": 0, "too_close_to_tell": 1}, "on_each_pair's_order": {"agree": 5, "disagree": 1}}, "PBE0-D3(BJ) against ωB97M-V": {"on_each_member's_sign": {"agree": 3, "disagree": 0, "too_close_to_tell": 1}, "on_each_pair's_order": {"agree": 5, "disagree": 0, "too_close_to_tell": 1}, "mean_difference": 19.3, "mean_absolute_difference_as_percent_of_the_mean_size": 9.1, "mean_absolute_difference_in_changes_between_members_as_percent_of_their_mean_size": 1.7}, "r²SCAN-D4 against ωB97M-V": {"on_each_member's_sign": {"agree": 4, "disagree": 0}, "on_each_pair's_order": {"agree": 5, "disagree": 0, "too_close_to_tell": 1}, "mean_difference": 8.6, "mean_absolute_difference_as_percent_of_the_mean_size": 4.0, "mean_absolute_difference_in_changes_between_members_as_percent_of_their_mean_size": 2.8}, "LC-ωPBE-D3(BJ) against ωB97M-V": {"on_each_member's_sign": {"agree": 4, "disagree": 0}, "on_each_pair's_order": {"agree": 5, "disagree": 0, "too_close_to_tell": 1}, "mean_difference": 9.42, "mean_absolute_difference_as_percent_of_the_mean_size": 4.4, "mean_absolute_difference_in_changes_between_members_as_percent_of_their_mean_size": 1.0}, "ωB97M-V in C-PCM against ωB97M-V": {"on_each_member's_sign": {"agree": 4, "disagree": 0}, "on_each_pair's_order": {"agree": 5, "disagree": 0, "too_close_to_tell": 1}, "mean_difference": 2.05, "mean_absolute_difference_as_percent_of_the_mean_size": 1.0, "mean_absolute_difference_in_changes_between_members_as_percent_of_their_mean_size": 0.7}}}]}